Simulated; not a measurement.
{"formula": "Fe4Ni15Sn", "space_group": "P4/mmm", "property": "electric field gradients and quadrupole couplings", "method": {"name": "r²SCAN", "program": "our DFT code", "known_error": "In our tests on 74 crystals, none a known magnet or with a U, 83 quadrupole couplings lay typically 10% from the measured ones, but small ones can be far off, and in four salts with nearly degenerate d orbitals Fe's Mössbauer splittings were mostly 1.6 to 3 times too large."}, "notes": ["The gradients are for atoms at rest. Vzz is the tensor's principal value of largest size. A coupling is the size of eQVzz/h, for the isotope's tabulated quadrupole moment Q (Stone, IAEA, INDC(NDS)-0833, 2021). A site's number counts its element's sites in the structure's order.", "Spin–orbit coupling is left out, which can move the gradients at and beside Sn. In our tests it moved some heavy elements' by next to nothing, and Bi's in Bi₂Se₃ by over half.", "The gradients are those of the magnetic state, whose order, uneven filling of the orbitals or slight distortion can give a site a gradient or an asymmetry that the structure's symmetry forbids. Where it makes a site's atoms differ, the largest is given. An NQR line leaves out the hyperfine field of that order, which would split it.", "The remaining notes are on the crystal's structure and ground state.", "r²SCAN puts the magnetic metals Cr, Fe and Co too low in energy beside many of their compounds, so one that has been made can seem unstable, most of all where that element is among its competing phases.", "r²SCAN can give a metal moments that are too large, or that the real one lacks, and can choose the wrong order."], "caution": "Some of these results are doubtful; see the notes after them.", "values": {"sites": {"Fe1": {"Vzz_1e21_V_per_m2": -0.02}, "Fe2": {"Vzz_1e21_V_per_m2": -0.18, "asymmetry": 0.0}, "Ni1": {"Vzz_1e21_V_per_m2": -3.12, "asymmetry": 0.0, "Vzz_axis": "along c", "isotope": "61Ni", "quadrupole_coupling_size_MHz": 12.2, "highest_NQR_line_MHz": 6.1}, "Ni2": {"Vzz_1e21_V_per_m2": 0.94, "asymmetry": 0.74, "Vzz_axis": "at right angles to c", "isotope": "61Ni", "quadrupole_coupling_size_MHz": 3.67, "highest_NQR_line_MHz": 1.99}, "Ni3": {"Vzz_1e21_V_per_m2": 0.55, "asymmetry": 0.0, "Vzz_axis": "along c", "isotope": "61Ni", "quadrupole_coupling_size_MHz": 2.17, "highest_NQR_line_MHz": 1.09}, "Ni4": {"Vzz_1e21_V_per_m2": 0.71, "asymmetry": 0.0, "Vzz_axis": "along c", "isotope": "61Ni", "quadrupole_coupling_size_MHz": 2.77, "highest_NQR_line_MHz": 1.39}, "Ni5": {"Vzz_1e21_V_per_m2": -1.32, "asymmetry": 0.08, "Vzz_axis": "at right angles to c", "isotope": "61Ni", "quadrupole_coupling_size_MHz": 5.18, "highest_NQR_line_MHz": 2.59}, "Ni6": {"Vzz_1e21_V_per_m2": 0.94, "asymmetry": 0.63, "Vzz_axis": "at right angles to c", "isotope": "61Ni", "quadrupole_coupling_size_MHz": 3.68, "highest_NQR_line_MHz": 1.96}, "Sn": {"Vzz_1e21_V_per_m2": 2.89, "asymmetry": 0.0}}}, "structure": {"cell": {"a": 3.559, "c": 17.701}, "sites": [["Fe", "2g", 0, 0, 0.2063], ["Fe", "2g", 0, 0, 0.402], ["Ni", "1c", 0.5, 0.5, 0], ["Ni", "2e", 0, 0.5, 0.5], ["Ni", "2h", 0.5, 0.5, 0.2063], ["Ni", "2h", 0.5, 0.5, 0.4022], ["Ni", "4i", 0, 0.5, 0.1101], ["Ni", "4i", 0, 0.5, 0.3044], ["Sn", "1a", 0, 0, 0]], "relaxed_in": "r²SCAN", "starting_structure": "a calculated one from the Alexandria database"}, "ground_state": {"method": "r²SCAN", "program": "our DFT code", "energy_above_hull_meV_per_atom": 13, "magnetic_order": "ferromagnetic", "kind_of_order_is_decided_in_this_method": false}, "notes_on_the_results": {"notes": ["At Ni2, a coarser mesh of k-points changes the gradient by 10%.", "At Ni4, a coarser mesh of k-points changes the gradient by 6%.", "By Löwdin's projections, Ni1's d orbitals hold 8.95 electrons, and dxy + dx²−y² − (dxz + dyz)/2 − dz² is −0.02, with z along the axis of Vzz; Ni5's d orbitals hold 8.86 electrons, and dxy + dx²−y² − (dxz + dyz)/2 − dz² is +0.02, with z along the axis of Vzz; Ni6's d orbitals hold 8.81 electrons, and dxy + dx²−y² − (dxz + dyz)/2 − dz² is +0.04, with z along the axis of Vzz. These counts move charge from anions to cations, so they compare only between sites with like neighbours, and to about 0.03 electron. A positive imbalance makes Vzz more positive, but uneven p orbitals, which aren't counted, often outweigh it.", "The gradient at Ni1, Ni2, Ni3, Ni4, Ni5 and Ni6 is less sure than the known error says. In our repeats of gradients over 0.3 × 10²¹ V/m² that passed our other checks, our DFT code's and VASP's sizes differed by over a quarter at 17 of 48 sites of Ni and 12 of 44 of Ir, against 4% of all others.", "At Fe1, Fe2 and Sn, a coarser mesh of k-points may change the gradient by up to a quarter, or by 0.04 × 10²¹ V/m² where it is small.", "At Fe1 the asymmetry comes out as 0.00. Only Vzz is given as a value, and it shows only that the gradient is near zero, since in a metal so small a one may be mostly the k-mesh's noise.", "The remaining notes are on the crystal's structure and ground state.", "The magnetic order is undecided, since the lowest states are too close to rank with confidence."]}, "run_times": {"this_property": ["Our DFT code, r²SCAN single point with electric field gradients, 2 runs (20 atoms, spin-polarised): 3.1 min (392 k-points) and 4.1 min (900 k-points) on 16 vCPUs (Intel Xeon).", "Our DFT code, r²SCAN single point (20 atoms, 968 k-points, spin-polarised): 8.1 min on 16 vCPUs (Intel Xeon).", "Together these used 4.1 vCPU-hours."]}}